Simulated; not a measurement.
{"formula": "Al7BN8", "space_group": "Cm", "property": "point defect", "of": {"defect": "Na on B's site"}, "method": {"name": "r²SCAN supercell at one k-point, searched from several starting structures in PBEsol, corrected for its size, and set against HSE06's band edges, with the energies of the states that are stable or nearly so from a larger supercell of 240 atoms", "program": "VASP 6.6.1, with our DFT code for the band edges and the permittivity, and pydefect 0.10.1 for the correction", "known_error": "This sort of defect wasn't checked systematically, but donors' levels deeper than 0.1 eV were 0.4 eV from measured ones on average, and anion vacancies' 0.6 eV, and localised holes were up to 0.8 eV too deep; formation energies were 0.5 eV off for Schottky and Frenkel pairs, nearly all in halides, and a like calculation of neutral oxygen vacancies was 0.8 eV off; those tests had no larger supercell."}, "notes": ["Charges from +2 to −2 were calculated, in a supercell of 96 atoms whose images lie 9.8 Å apart. There, at one mean-value k-point, away from Γ, VASP relaxed 34 defect structures with PBEsol, and then, with r²SCAN, the best at each charge that the defect held. A relaxation stops, often at its first step in the second functional, once it is predicted to gain under 4 meV more in the first or 8 meV in the second, and that gain is counted. One that runs out of steps may have up to 50 meV left. The size correction (after Kumagai and Oba) uses a static permittivity of 8.9 to 9.6 by axis.", "The remaining notes are on the crystal's structure and ground state.", "The gap in r²SCAN is typically 20 to 30% too narrow, by our tests."], "caution": "Some of these results are doubtful; see the notes after them.", "values": {"host_band_gap_eV": 5.09, "stable_charges": [0, -1, -2], "further_charges_may_be_stable": true, "transition_levels": [{"charges": "0/-1", "above_valence_band_eV": null, "below_conduction_band_eV": null}, {"charges": "-1/-2", "above_valence_band_eV": 1.72, "below_conduction_band_eV": 3.36, "kind": "hole localised at the defect"}], "formation_energy_with_fermi_level_at_valence_band_top_eV": {"0": 1.91, "-1": 3.28, "-2": 5.0}, "formation_energy_with_fermi_level_in_mid_gap_eV": -0.08, "growth_for_these_energies": {"favours_the_defect": "most", "chemical_potentials_from_elements_at_0_K_eV": {"Na": -0.03, "B": -1.73}, "in_equilibrium_with": ["the phases into which the crystal would decompose, in its place", "N₂ gas at 1000 K and 1 bar", "solid BN from the Materials Project", "solid Na₃BN₂ from the Materials Project"]}, "unpaired_electrons": {"0": 0, "-1": 1, "-2": 0}, "capture_of_a_carrier": {"charge_before": -1, "captures": "electron", "zero_phonon_line_eV": 3.37, "relaxation_energy_eV": 0.7, "mean_phonon_energy_meV": 84, "huang_rhys_factor": 8.4, "classical_barrier_to_nonradiative_capture_eV": 2.54, "emission_peak_if_radiative_eV": 2.67, "emission_width_at_300_K_eV": 0.59}}, "structure": {"cell": {"a": 9.765, "b": 6.091, "c": 7.182, "beta": 132.7}, "sites": [["Al", "2a", 0, 0, 0], ["Al", "2a", 0.0951, 0, 0.6771], ["Al", "2a", 0.5158, 0, 0.004], ["Al", "4b", 0.2637, 0.2519, 0.5113], ["Al", "4b", 0.3422, 0.2446, 0.1726], ["B", "2a", 0.5887, 0, 0.6741], ["N", "2a", 0.3235, 0, 0.0039], ["N", "2a", 0.4203, 0, 0.6709], ["N", "2a", 0.7938, 0, 0.9766], ["N", "2a", 0.9055, 0, 0.6749], ["N", "4b", 0.0727, 0.2707, 0.5221], ["N", "4b", 0.1504, 0.2458, 0.1743]], "relaxed_in": "r²SCAN", "starting_structure": "an ordered model of a disordered alloy, made by putting other elements into a structure from the Materials Project or the Crystallography Open Database and relaxing it with the learned potential PET-OMat"}, "ground_state": {"method": "r²SCAN", "program": "our DFT code", "energy_above_hull_meV_per_atom": 136, "magnetic_order": "none"}, "notes_on_the_results": {"notes": ["Aligned by the mean electrostatic potential, HSE06's valence-band top lies 0.67 eV below r²SCAN's, and its conduction-band bottom 0.06 eV above r²SCAN's, whose gap is 4.35 eV with the supercell's settings. Unless it is said below, a deep level stays put while those edges move, so its depth changes by that edge's shift.", "With r²SCAN, VASP also relaxed the states that are stable or nearly so in a larger supercell, of 240 atoms whose images lie 14.4 Å apart, and corrected them likewise. That changed their energies by −0.11 eV at 0, −0.13 eV at −1 with the hole trapped, −0.17 eV at −1 with the hole trapped in another way and −0.35 eV at −2. The results include those changes, while the structures, the relaxation that follows a capture and any other state's energy are the first cell's. Counting from the valence-band top, the first cell alone gave (0/−1) unsettled at 1.39 eV; (−1/−2) at 1.94 eV. A still larger cell might move (−1/−2) and the formation energy by up to as much again, either way.", "The level (0/−1) isn't settled, since if the localised hole comes out too deep, it comes out too near the valence band. The crossing (0/−2) doesn't depend on that, and lies 1.55 eV above the valence-band top. At the level (−1/−2) the hole is localised on a single N (one with 3 Al and 1 Na neighbours). Its energy is taken from the orbital that it empties, in the distorted cell with that orbital filled, since r²SCAN would spread it out, and moves with the valence-band top from r²SCAN to HSE06.", "At a charge of −2, it has 4 N at 2.24 Å, where B had 4 N at 1.63 to 1.71 Å. At a charge of 0, it has 4 N at 2.24 to 2.49 Å, where B had 4 N at 1.63 to 1.71 Å, and 2 N atoms have moved 0.9 to 1.0 Å off their sites, and two N have formed a bond of 1.64 Å. At a charge of −1 the defect has the localised hole. 65% of its orbital is on one N, with 6% on another N nearby. The first N's 3 bonds to Al, of 1.80 Å, lengthen by 0.07 Å, and its bond to Na, of 2.24 Å, lengthens by 0.03 Å.", "These energies put the crystal 136 meV per atom above its competing phases of other formulas, so it is taken as level with them, which narrows the chemical potentials' range or fixes them.", "At a charge of −1 the defect can capture an electron from the conduction-band bottom, which frees 3.37 eV. The atoms then move, by 1.0 amu^½ Å in mass-weighted distance, and give 0.70 eV to phonons, so the emission peaks at 2.67 eV. Of that relaxation, 0.22 eV is the correction for the cell's size, mostly for the ions' polarisation beyond it. The motion and its forces are only those within the cell. By the forces that set off that motion, the phonons' mean energy is 84 meV, and so the Huang–Rhys factor is 8.4. That makes the band 0.57 eV wide at half its height in the cold, and 0.59 eV at 300 K. The two states' parabolas cross 2.5 eV up, which is the classical barrier to capture without light. Any error in HSE06's gap passes into these energies. Stiff modes rule the phonons' mean energy, so the Huang–Rhys factor is a lower bound. The electron is taken from its band's edge, though by this method it first traps itself in this crystal, by perhaps 0.32 eV, which would lower the zero-phonon line by as much. In our tests in GaN, this method's emission peaks were 0.15 to 0.9 eV too low.", "At a charge of +1, r²SCAN's own state would be stable. It is left out, since this method can't put a further hole's energy on the same footing as the trapped first one's, so the defect may well turn positive.", "These further numbers aren't settled. A state at a charge of +1 isn't counted, since this method can't put a further, loosely held hole on the same footing as the trapped first one. If it is counted, then by r²SCAN's own states, at +2, +1, 0, −1 and −2, without the trapped one, (+1/0) lies 0.98 eV above the valence-band top.", "These numbers aren't settled, and are only for information. Counted from the valence-band top, the runs put the level (0/−1) at 1.37 eV.", "N₂ is taken as no richer than at 1000 K and 1 bar, and all else is at 0 K. With the Fermi level less than 2.59 eV below the conduction-band bottom its energy is below zero, so it would form until it had pushed the Fermi level back. No growth is in equilibrium with so unstable a crystal. Its own atoms' chemical potentials are on average 0.14 eV higher than those that are used, and one element's may be many times that, which would shift the formation energies, but not the levels. The supercell's shape and volume were held, and the strain around this Na reaches its images, so the formation energies may be too high or too low.", "The charge −1 is stable by only 0.17 eV, which is within this method's error, so it may not be stable at all. This Na has no valence electron left to give once the defect's charge is −2, so at 0 the further holes are on the host's atoms. Only the nearest neighbours are listed, so longer bonds may be left out. HSE06 often makes so wide a gap too narrow, by a few tenths of an eV or, in the widest, by over 2 eV, so levels may lie further from one edge or both than is given, and one just inside the true gap may be missed. The edges' error also passes into the formation energies of charged states, and of those with a shallow or localised carrier.", "The functionals r²SCAN, HSE06 and DD-RSH-CAM agree that this defect can turn negative (an acceptor level), but not on whether it can also turn positive (a donor level): in r²SCAN it is stable at a charge of 0, −1 and −2; in HSE06 and DD-RSH-CAM at +1, 0 and −2. A level counts here however deep it is, and needn't dope the crystal. In r²SCAN a state at a disputed charge isn't counted, so that difference may not be real. Further charges may be stable in r²SCAN. Of the levels that can be compared, (+1/0) differs most: HSE06 and DD-RSH-CAM put it 14% and 23% of the way up their gaps, and differ by 9% of the gap. Levels that aren't settled in r²SCAN are left out of this comparison, and the functionals may differ more on those. These results aren't independent: each hybrid starts from r²SCAN's structures and spins and tries no other charge, and r²SCAN takes HSE06's band edges."]}, "run_times": {"this_property": ["Our DFT code, r²SCAN single point (16 atoms, 4×4×4 k-mesh): 10 s on 4 vCPUs (AMD EPYC).", "Our DFT code, HSE06 single point (16 atoms, 32 k-points): 18 s on 16 vCPUs (AMD EPYC).", "Our DFT code, r²SCAN single point with band energies (16 atoms, 108 k-points, bands at 4 k-points): 11 s on 4 vCPUs (AMD EPYC).", "Our DFT code, r²SCAN DFPT Γ-point phonons, permittivity and Born charges with their ground state (16 atoms, 4×4×4 k-mesh, further k-points of its own for the field's response): 24 s on 16 vCPUs (AMD EPYC).", "pydefect, finite-size charge corrections, 40 runs: 2 to 7 s each on 4 vCPUs, summing to 1.7 min.", "Its runs, timed or not, include those on the perfect crystal, and any on an element, but not those behind its hull of competing phases."]}}